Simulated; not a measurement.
{"formula": "Fe23O25", "space_group": "P-1", "property": "refractive index and optical absorption", "method": {"name": "r²SCAN+U by independent particles, moved to HSE06's gap, without excitons, local fields, phonons or spin–orbit coupling", "program": "dft", "known_error": "We have no test on magnets, and in our tests on 54 other crystals with direct gaps over 1.2 eV, it missed the refractive index measured below the gap by 3% on average."}, "notes": ["In a magnet one shift for all transitions is crude, and those within an ion's own shell, which colour many such crystals, are missing. Its magnetic order, with its orbitals, has less symmetry than the given structure, and so adds to any difference between polarisations. Domains, or warmth, would average that part out.", "The onsets share the error of HSE06's gap. In our tests on 44 magnetic insulators of 3d metals, HSE06 missed the measured gap, mostly an edge of absorption, by 0.7 eV on average, and was usually too wide.", "Coordinates of k are in the reciprocal axes of the conventional cell.", "The remaining notes are on the crystal's structure and ground state.", "In our tests on oxides, the gap in r²SCAN with a U missed measured ones by 0.5 eV on average, and was about as often too wide as too narrow.", "r²SCAN+U can choose the wrong magnetic order, or give one to a crystal that really has none."], "caution": "The crystal's structure or ground state is in some doubt; see the notes after the results.", "values": {"refractive_index_at_long_wavelengths": 2.34, "electronic_permittivity": 5.48, "refractive_index_at_589_nm": 2.36, "refractive_index_at_589_nm_by_polarisation": {"at 10° from c": 2.22, "at 35° from a": 2.31, "at 43° from b": 2.59}, "birefringence_at_long_wavelengths": 0.152, "birefringence_at_589_nm": 0.368, "abbe_number": null, "onset_of_direct_absorption_at_1_per_μm_eV": 1.63, "onset_above_band_gap_eV": 0.09, "onset_of_direct_absorption_at_10_per_μm_eV": 1.85, "direct_absorption_at_589_nm_per_μm": 7.6, "efficiency_of_an_ideal_solar_cell_0.5_μm_thick_by_direct_absorption_percent": 28.7}, "measured": ["Measured on Fe0.92O (alloy, Fm-3m): electronic permittivity 10.8 (295 K, infrared reflectivity)."], "structure": {"cell": {"a": 6.769, "b": 6.731, "c": 11.873, "alpha": 87.49, "beta": 74.14, "gamma": 72.7}, "sites": [["Fe", "1a", 0, 0, 0], ["Fe", "2i", 0.0352, 0.417, 0.8745], ["Fe", "2i", 0.1164, 0.1835, 0.6397], ["Fe", "2i", 0.1549, 0.6088, 0.5279], ["Fe", "2i", 0.1975, 0.0046, 0.3885], ["Fe", "2i", 0.2303, 0.3982, 0.2798], ["Fe", "2i", 0.2683, 0.8145, 0.1603], ["Fe", "2i", 0.3139, 0.2042, 0.0428], ["Fe", "2i", 0.3524, 0.5991, 0.9158], ["Fe", "2i", 0.3736, 0.9937, 0.7955], ["Fe", "2i", 0.4311, 0.4163, 0.6811], ["Fe", "2i", 0.4833, 0.803, 0.56], ["O", "1h", 0.5, 0.5, 0.5], ["O", "2i", 0.0241, 0.6968, 0.959], ["O", "2i", 0.0549, 0.1073, 0.819], ["O", "2i", 0.116, 0.4728, 0.6985], ["O", "2i", 0.1603, 0.9038, 0.5594], ["O", "2i", 0.1867, 0.3067, 0.4636], ["O", "2i", 0.2379, 0.6829, 0.3368], ["O", "2i", 0.2932, 0.0988, 0.2242], ["O", "2i", 0.3193, 0.4867, 0.097], ["O", "2i", 0.341, 0.9201, 0.9694], ["O", "2i", 0.3965, 0.2903, 0.8454], ["O", "2i", 0.423, 0.6982, 0.7366], ["O", "2i", 0.4539, 0.1092, 0.6289]], "relaxed_in": "r²SCAN+U (U = 2.5 eV on Fe)", "starting_structure": "a calculated one from the Materials Project"}, "ground_state": {"method": "r²SCAN+U", "program": "dft", "energy_above_hull_meV_per_atom": 46, "magnetic_order": "ferrimagnetic", "kind_of_order_is_decided_in_this_method": false}, "notes_on_the_results": {"notes": ["Every transition is moved up by 0.49 eV, which makes the least direct gap 1.55 eV, as in HSE06. That is also its band gap, to within 0.02 eV. The calculated cell is nearly 25 copies of a smaller one, whose bands it folds together, so the least direct gap here may be an indirect gap of that smaller cell.", "The transition across r²SCAN+U's least direct gap, at the zone-boundary point k = (0.5, 0.5, 0) in this cell's folded zone, is forbidden or nearly so: its Kane energy 2|p|²/m is under 0.01 eV. The first transition at that point whose mean Kane energy is 1 eV or more lies 2.84 eV higher.", "Some polarisation reaches 1 per μm at 1.58 eV, and at 1.79 eV all of them do, a spread of 0.21 eV. The first polarisation lies at 28° from c and the last at 15° from b, 86° apart.", "Up to 9 eV, the mean ε₂, smoothed by 0.1 eV, has peaks of 2.7 at 1.9 eV, 1.2 at 2.8 eV and 4.8 at 5.8 eV.", "Light of 589 nm lies above the direct gap, so the index there is the real part of a complex one, which we haven't tested and which can change fast with the wavelength. The mean index doesn't rise from 656 nm to 486, where it is 2.59 and 2.34, so it has no Abbe number.", "Sunlight (AM1.5G) offers 27.5 mA/cm² above the band gap of 1.54 eV, of which a film 500 nm thick on a mirror, with no reflection at its front, absorbs 25.1. With only the radiative loss of a perfect absorber with that gap, a film's efficiency would be 28.7%.", "The remaining notes are on the crystal's structure and ground state.", "Started from a learned potential's guess instead, DFT relaxes the crystal into another form, with space group P-1 and 10.42 Å³ per atom, which is 10 meV per atom lower, and which the energy above the hull doesn't count.", "The lowest calculated mixture of competing phases rests on the fitted energy of Fe, with which that metal's compounds are usually off by 0.1 eV for each of its atoms, and seldom by over 0.3. Alloys and other metal-rich compounds of Fe are left out in r²SCAN+U, and one of them might lower the mixture.", "The magnetic order is undecided, since a search that included doubled cells couldn't be completed, and an order in one may lie lower.", "In its magnetic order, a distortion shifts atoms by up to 0.03 Å, which is averaged out in the structure that is given."]}, "run_times": {"this_property": ["HSE06 single point with band energies, 2 runs (48 atoms, 18 k-points, bands at 6 k-points, spin-polarised): 2.0 to 4.0 min each on 32 vCPUs (AMD EPYC).", "PBEsol+U single point, 2 runs (48 atoms, 8 k-points, spin-polarised): 56 s to 1.7 min each on 4 vCPUs (AMD EPYC).", "PBEsol+U search for the lowest filling of the orbitals (48 atoms, 8 k-points, spin-polarised, light settings): 5.9 min on 4 vCPUs (AMD EPYC).", "r²SCAN+U single point with independent-particle optics (48 atoms, 90 k-points, 495 bands, k·p interpolation between the k-points, spin-polarised): 11 min on 16 vCPUs (AMD EPYC).", "r²SCAN+U single point with independent-particle optics (48 atoms, 90 k-points, 1 k-point for the optics, 173 empty bands, spin-polarised): 29 min on 16 vCPUs (AMD EPYC).", "Together these used 14 vCPU-hours."]}}